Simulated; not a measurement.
{"subject": "A step of wet etching: the Si–H bond of Si(SiH₃)F₂–H, attacked in water by F⁻ with NH₄⁺, with 3 further water molecules", "context": "The cluster is a free molecule that stands for one site of silicon, with no lattice to hold it. The etchant is met in ammonium fluoride. Clusters and etchants are crossed systematically, so this needn't be a workable etch, and one step's rate isn't a film's etch rate.", "cluster_smiles": "F[Si:1](F)([SiH3])[H:2]", "etchant_smiles": "[F-:3].[NH4+]", "numbered_atoms": "1 is the centre, 2 leaves it, and 3 or an atom like it attacks. Protons on N, O, S and halogens are free to move, so the names are of the starting forms.", "total_charge": 0, "method": {"search": "A learned potential (OrbMol-v2), with a correction for the solvent that we fitted to DFT, searched at random for the complexes, intermediates and saddles, with protons passing directly or by way of the other molecules. It kept only paths on which the named etchant breaks the named bond, though a water may bind the centre too, and which leave the cluster's other bonds whole. So an attack by another of the molecules, on another bond or on a capping group may be faster. Most of that search ran on a quicker network that we taught to copy the potential, which then refined the lowest. All structures are closed shells, so no path by way of radicals, or of the solid's own electrons and holes, was searched.", "structures_and_vibrations": "B3LYP-D4 in PySCF, in a C-PCM continuum of water with SMD's radii (but at least 2 Å for metals), then converged the lowest candidates, followed each saddle downhill to both its ends by relaxations in short steps, and gave the vibrations, by differences of its forces. Its basis is def2-SVP on H to F, and def2-TZVP on heavier atoms without the main groups' f functions, with diffuse functions on N, chalcogens and halogens. Every structure, vibration and energy here is from DFT or beyond. ", "energies": "Final energies are single points by PySCF, in the def2-TZVPD basis with density fitting, in SMD's continuum of water at 25 °C, with SMD18's radii for Br and I and at least 2 Å for each metal. Elements past Kr have def2's scalar-relativistic core potentials, and there is no other relativity, no spin–orbit coupling and no counterpoise correction. The second continuum is C-PCM, with 1.2 times the van der Waals radii (1.32 Å for H, and at least 2.4 Å for metals) and no surface tensions. The values in a vacuum are on the same structures. There most ions with two or more negative charges don't bind their last electrons, which only the basis holds in. CCSD(T) is a composite estimate of its basis limit in a vacuum, with ωB97M-V's solvation energy added: Hartree–Fock in quadruple zeta, MP2's correlation extrapolated from triple and quadruple zeta (both by PySCF), and Psi4's DLPNO-CCSD(T) less its local MP2 in triple zeta, with its normal cut-offs, but for a tight one on pairs and looser ones on triples. The bases are jun-cc-pV(n+d)Z for H, B to F and Al to Cl, cc-pwCVnZ for the d block, and aug-cc-pwCVnZ less its highest diffuse shell for the heavier p block, with core potentials from Cu on. The d block's outer cores and the heavier p block's d shells are correlated, and other cores are frozen. On 14 small reactions of ours, the local approximation was 0.014 eV (0.6% of their mean size) from canonical CCSD(T) on average, and at most 0.04 eV (3%), and bound every complex a little too weakly.", "charges_and_bond_orders": "Charges, Wiberg's bond orders (both in intrinsic atomic orbitals) and frontier levels are ωB97M-V's in SMD. Atoms are numbered by their lines in that point's own structure, and angles are in degrees.", "free_energies": "A free energy adds to each method's energy the zero-point and thermal terms of a rigid rotor and harmonic oscillator, with Grimme's free-rotor entropy for soft modes, at 1 mol/L. Each state is the lowest arrangement that was found for it, with no symmetry number or entropy of conformers, so values are for one bond. Changes of conformer and of hydrogen bonds, the moves of protons away from an intermediate's centre or within the reactants' and products' complexes, and a metal's uptake of water are all taken to be fast.", "barriers_and_rates": "The barrier is the largest rise in free energy along the path, from the separate reactants, their complex, or any intermediate that is reached before that rise's top. B3LYP-D4, with estimated thermal terms, judges which minima off the path are so reached. But where such a minimum seemed deep enough to raise the barrier, and its way in lay within about 30 kJ/mol of that top, ωB97M-V at 25 °C settles it for all methods. Every method's barrier is along the path that is lowest by ωB97M-V, which needn't be its own lowest. Rates are Eyring's, with no tunnelling or recrossing. The continuum is that of pure water at 25 °C at every temperature, which is a rough stand-in for a hot or concentrated bath, and its own entropy is counted in the energy. Bringing molecules together costs a gas's entropy here, so a barrier from the separate reactants probably grows too fast with temperature, by roughly 15 kJ/mol in 100 K, and these rates give no reliable activation energy."}, "known_errors": "These calculations missed their check against measurements, in every method. On 31 measured rates of molecules in water, ωB97M-V's barriers are 13 kJ/mol (17%) off on average, which is over a hundredfold in rate. It orders 49 of 53 clearly different pairs of molecules' rates rightly, but its differences are about as far off as the measured ones are large. Against 19 etch rates of Si, Ge and their compounds, each taken as one site's barrier, it's 27 kJ/mol (30%) off, and orders only 16 of 21 clear pairs rightly, so it doesn't predict selectivities. Its 22 activation energies are 30 kJ/mol (51%) too low on average. No molecule tested an oxidation, fluoride's attack on Si, or any bond of Si or Ge but Si–O, and nothing tested HfO₂, ZrO₂, a low-k film or any III–V compound but AlN. For Si–Si and Si–H bonds, ωB97M-V's barriers are 4 kJ/mol (5%) off on average against five etch rates of silicon, in baths with no oxidant. In our own tests, three new searches in place of the one, with an earlier and less thorough way of following them up, moved 102 barriers by 4 kJ/mol (6%) on average, 13 of them by over 10, and by at most 26. Converging and vibrating the structures again in a triple-zeta basis on every atom moved 21 smaller cases' barriers by 1.2 kJ/mol (1.4%) on average, and by at most 4. The forces leave out the grid's response. Adding it, on a finer grid, moved 34 structures' free energies by 0.3 kJ/mol on average (0.4% of a typical barrier), and by at most 3.", "separate_reactants": {"about": "The zero of every level is the cluster alone at 1 mol/L, and the etchant together with its waters at 1 mol/L, each in the continuum. That leaves out the coming together of F⁻ and NH₄⁺ from a dilute bath, whose free energy is −6 kJ/mol by ωB97M-V at 1 mol/L, from three waters round each. The etchant's waters are arranged as in a further search, for forms with fewer hydrogen bonds, whose softer vibrations lower the free energy. ", "cluster": {"centre": "Si2", "centre's_charge": 1.35, "centre's_neighbours": [{"atoms": "Si2–H5", "group": "H, which leaves", "length_ang": 1.476, "bond_order": 0.89, "charge": -0.18}, {"atoms": "Si2–F1", "group": "F", "length_ang": 1.621, "bond_order": 0.63, "charge": -0.59, "hydrogen_bonds_accepted": 0, "angle_from_the_leaving_atom": 107}, {"atoms": "Si2–F3", "group": "F", "length_ang": 1.621, "bond_order": 0.63, "charge": -0.59, "hydrogen_bonds_accepted": 0, "angle_from_the_leaving_atom": 107}, {"atoms": "Si2–Si4", "group": "SiH₃", "length_ang": 2.346, "bond_order": 0.95, "charge": 0.35, "angle_from_the_leaving_atom": 119}], "highest_filled_eV": -10.514, "lowest_empty_eV": 1.002}, "etchant_with_its_waters": {"molecules": "F⁻ + NH₄⁺ + 3 H₂O", "highest_filled_eV": -11.274, "imaginary_modes_counted_as_real_per_cm": ["50i", "33i", "23i", "15i"]}}, "mechanism": "associative: the centre takes a new group, and the bond breaks afterwards", "lowest_path_found": [{"point": "the reactants' complex", "molecules": "Si₂H₄F₂ + F⁻ + NH₄⁺ + 3 H₂O", "free_energy_at_25_C_kJ_per_mol": {"ωB97M-V": 36.4, "PBE0-D3(BJ)": 41.1, "r²SCAN-D4": 36.7, "LC-ωPBE-D3(BJ)": 41.6, "CCSD(T)": 45.6, "ωB97M-V in C-PCM": 28.6}, "energy_without_thermal_terms_by_ωB97M-V_kJ_per_mol": -34.0, "centre": "Si2", "centre's_charge": 1.31, "centre's_neighbours": [{"atoms": "Si2–H5", "group": "H, which leaves", "length_ang": 1.468, "bond_order": 0.88, "charge": -0.18}, {"atoms": "Si2–F1", "group": "F", "length_ang": 1.642, "bond_order": 0.59, "charge": -0.61, "hydrogen_bonds_accepted": 0, "angle_from_the_leaving_atom": 105}, {"atoms": "Si2–F3", "group": "F", "length_ang": 1.638, "bond_order": 0.59, "charge": -0.6, "hydrogen_bonds_accepted": 0, "angle_from_the_leaving_atom": 106}, {"atoms": "Si2–Si4", "group": "SiH₃", "length_ang": 2.329, "bond_order": 0.95, "charge": 0.36, "angle_from_the_leaving_atom": 126}]}, {"point": "saddle 1", "what": "Between the two ends of its descents, Si2–F6 forms and Si2–O8 forms.", "unstable_mode_per_cm": "122i", "that_mode_mostly_changes": ["Si2–F6"], "free_energy_at_25_C_kJ_per_mol": {"ωB97M-V": 61.9, "PBE0-D3(BJ)": 72.1, "r²SCAN-D4": 62.0, "LC-ωPBE-D3(BJ)": 71.6, "CCSD(T)": 76.6, "ωB97M-V in C-PCM": 61.9}, "energy_without_thermal_terms_by_ωB97M-V_kJ_per_mol": -13.1, "centre": "Si2", "centre's_charge": 1.3, "centre's_neighbours": [{"atoms": "Si2–H5", "group": "H, which leaves", "length_ang": 1.487, "bond_order": 0.84, "charge": -0.24}, {"atoms": "Si2–F1", "group": "F", "length_ang": 1.69, "bond_order": 0.52, "charge": -0.63, "hydrogen_bonds_accepted": 0, "angle_from_the_leaving_atom": 99}, {"atoms": "Si2–F3", "group": "F", "length_ang": 1.655, "bond_order": 0.57, "charge": -0.61, "hydrogen_bonds_accepted": 0, "angle_from_the_leaving_atom": 100}, {"atoms": "Si2–Si4", "group": "SiH₃", "length_ang": 2.342, "bond_order": 0.93, "charge": 0.34, "angle_from_the_leaving_atom": 111}, {"atoms": "Si2–F6", "group": "F", "length_ang": 2.409, "bond_order": 0.14, "charge": -0.67, "hydrogen_bonds_accepted": 2, "angle_from_the_leaving_atom": 170}, {"atoms": "Si2–O8", "group": "OH₂", "length_ang": 2.13, "bond_order": 0.29, "charge": -0.71, "hydrogen_bonds_accepted": 0, "angle_from_the_leaving_atom": 87}]}, {"point": "intermediate 1", "what": "an adduct", "molecules": "Si₂H₆OF₃⁻ + NH₄⁺ + 2 H₂O", "free_energy_at_25_C_kJ_per_mol": {"ωB97M-V": 22.1, "PBE0-D3(BJ)": 32.0, "r²SCAN-D4": 25.7, "LC-ωPBE-D3(BJ)": 30.7, "CCSD(T)": 37.9, "ωB97M-V in C-PCM": 19.1}, "energy_without_thermal_terms_by_ωB97M-V_kJ_per_mol": -49.6, "centre": "Si2", "centre's_charge": 1.37, "centre's_neighbours": [{"atoms": "Si2–H5", "group": "H, which leaves", "length_ang": 1.487, "bond_order": 0.8, "charge": -0.27}, {"atoms": "Si2–F1", "group": "F", "length_ang": 1.723, "bond_order": 0.47, "charge": -0.66, "hydrogen_bonds_accepted": 0, "angle_from_the_leaving_atom": 91}, {"atoms": "Si2–F3", "group": "F", "length_ang": 1.728, "bond_order": 0.47, "charge": -0.62, "hydrogen_bonds_accepted": 1, "angle_from_the_leaving_atom": 95}, {"atoms": "Si2–Si4", "group": "SiH₃", "length_ang": 2.38, "bond_order": 0.85, "charge": 0.23, "angle_from_the_leaving_atom": 170}, {"atoms": "Si2–F6", "group": "F", "length_ang": 1.791, "bond_order": 0.41, "charge": -0.64, "hydrogen_bonds_accepted": 1, "angle_from_the_leaving_atom": 88}, {"atoms": "Si2–O9", "group": "OH₂", "length_ang": 2.159, "bond_order": 0.26, "charge": -0.72, "hydrogen_bonds_accepted": 0, "angle_from_the_leaving_atom": 83}], "imaginary_modes_counted_as_real_per_cm": ["2i"]}, {"point": "saddle 2", "what": "Between the two ends of its descents, Si2–H5 breaks, H18 moves from O9 to O8, H19 moves from O8 to O10 and H23 moves from O10 to H5.", "unstable_mode_per_cm": "616i", "that_mode_mostly_changes": ["H5–H23", "O10–H23"], "free_energy_at_25_C_kJ_per_mol": {"ωB97M-V": 79.9, "PBE0-D3(BJ)": 75.4, "r²SCAN-D4": 55.5, "LC-ωPBE-D3(BJ)": 84.7, "CCSD(T)": 98.5, "ωB97M-V in C-PCM": 79.1}, "energy_without_thermal_terms_by_ωB97M-V_kJ_per_mol": 10.3, "centre": "Si2", "centre's_charge": 1.51, "centre's_neighbours": [{"atoms": "Si2–H5", "group": "H, which leaves", "length_ang": 1.643, "bond_order": 0.46, "charge": -0.3}, {"atoms": "Si2–F1", "group": "F", "length_ang": 1.72, "bond_order": 0.48, "charge": -0.65, "hydrogen_bonds_accepted": 0, "angle_from_the_leaving_atom": 178}, {"atoms": "Si2–F3", "group": "F", "length_ang": 1.729, "bond_order": 0.46, "charge": -0.67, "hydrogen_bonds_accepted": 0, "angle_from_the_leaving_atom": 90}, {"atoms": "Si2–Si4", "group": "SiH₃", "length_ang": 2.399, "bond_order": 0.82, "charge": 0.22, "angle_from_the_leaving_atom": 87}, {"atoms": "Si2–F6", "group": "F", "length_ang": 1.732, "bond_order": 0.47, "charge": -0.66, "hydrogen_bonds_accepted": 0, "angle_from_the_leaving_atom": 87}, {"atoms": "Si2–O9", "group": "OH", "length_ang": 1.796, "bond_order": 0.51, "charge": -0.84, "hydrogen_bonds_accepted": 2, "angle_from_the_leaving_atom": 90}], "other_changing_bonds": [{"atoms": "H5–H23", "length_ang": 1.075, "bond_order": 0.29}, {"atoms": "O8–H19", "length_ang": 1.518, "bond_order": 0.2}, {"atoms": "O10–H19", "length_ang": 1.037, "bond_order": 0.64}, {"atoms": "O10–H23", "length_ang": 1.149, "bond_order": 0.5}], "other_imaginary_modes_counted_as_real_per_cm": ["14i"]}, {"point": "the products' complex", "molecules": "Si₂H₄OF₃⁻ + NH₄⁺ + H₂ + 2 H₂O", "free_energy_at_25_C_kJ_per_mol": {"ωB97M-V": -97.1, "PBE0-D3(BJ)": -85.3, "r²SCAN-D4": -99.8, "LC-ωPBE-D3(BJ)": -88.5, "CCSD(T)": -90.0, "ωB97M-V in C-PCM": -106.8}, "energy_without_thermal_terms_by_ωB97M-V_kJ_per_mol": -147.4, "centre": "Si2", "centre's_charge": 1.65, "centre's_neighbours": [{"atoms": "Si2–H5", "group": "H₂, which leaves", "length_ang": 3.632, "bond_order": 0, "charge": -0.0}, {"atoms": "Si2–F1", "group": "F", "length_ang": 1.648, "bond_order": 0.59, "charge": -0.61, "hydrogen_bonds_accepted": 0}, {"atoms": "Si2–F3", "group": "F", "length_ang": 1.72, "bond_order": 0.49, "charge": -0.66, "hydrogen_bonds_accepted": 0}, {"atoms": "Si2–Si4", "group": "SiH₃", "length_ang": 2.348, "bond_order": 0.88, "charge": 0.26}, {"atoms": "Si2–F6", "group": "F", "length_ang": 1.754, "bond_order": 0.44, "charge": -0.63, "hydrogen_bonds_accepted": 1}, {"atoms": "Si2–O8", "group": "OH", "length_ang": 1.682, "bond_order": 0.69, "charge": -0.88, "hydrogen_bonds_accepted": 1}], "imaginary_modes_counted_as_real_per_cm": ["40i"]}], "barrier": {"at_25_C_kJ_per_mol": {"ωB97M-V": 89.6, "PBE0-D3(BJ)": 81.7, "r²SCAN-D4": 70.7, "LC-ωPBE-D3(BJ)": 88.4, "CCSD(T)": 99.1, "ωB97M-V in C-PCM": 93.4}, "range_over_the_methods_kJ_per_mol": 28.4, "that_range_as_percent_of_ωB97M-V's_barrier": 32, "by_ωB97M-V_it_runs": "from intermediate 2, a side well that is reached more easily than that top, to saddle 2", "its_parts_by_ωB97M-V_kJ_per_mol": {"energy_in_a_vacuum": 195.1, "the_continuum": -103.3, "zero_point_energy": -9.6, "thermal_enthalpy": -6.6, "minus_T_times_entropy": 14.0}, "the_same_rise_by_the_structures'_B3LYP-D4_kJ_per_mol": 96.3}, "rates": [{"celsius": 25, "barrier_by_ωB97M-V_kJ_per_mol": 89.6, "log10_of_the_rate_per_second_with_1_mol_per_L_of_etchant_with_its_parts_together": {"ωB97M-V": -2.9, "PBE0-D3(BJ)": -1.5, "r²SCAN-D4": 0.4, "LC-ωPBE-D3(BJ)": -2.7, "CCSD(T)": -4.6, "ωB97M-V in C-PCM": -3.6}}, {"celsius": 80, "barrier_by_ωB97M-V_kJ_per_mol": 92.9, "log10_of_the_rate_per_second_with_1_mol_per_L_of_etchant_with_its_parts_together": {"ωB97M-V": -0.9, "PBE0-D3(BJ)": -0.2, "r²SCAN-D4": 2.0, "LC-ωPBE-D3(BJ)": -1.6, "CCSD(T)": -3.6, "ωB97M-V in C-PCM": -1.3}}], "another_path": {"mechanism": "associative: the centre takes a new group, and the bond breaks afterwards", "points": ["the reactants' complex", {"point": "held point 1", "what": "No lower saddle was found for this part, in which Si2–F6 forms. In its place this is the structure relaxed with Si2–F6 held apart, from which DFT falls to the bonded side when it's let go.", "force_left_on_that_bond_eV_per_ang": 0.09, "free_energy_at_25_C_kJ_per_mol": {"ωB97M-V": 39.3, "PBE0-D3(BJ)": 38.7, "r²SCAN-D4": 36.0, "LC-ωPBE-D3(BJ)": 41.4, "CCSD(T)": 44.3, "ωB97M-V in C-PCM": 38.1}, "energy_without_thermal_terms_by_ωB97M-V_kJ_per_mol": -29.3, "centre": "Si2", "centre's_charge": 1.33, "centre's_neighbours": [{"atoms": "Si2–H5", "group": "H, which leaves", "length_ang": 1.473, "bond_order": 0.89, "charge": -0.18}, {"atoms": "Si2–F1", "group": "F", "length_ang": 1.622, "bond_order": 0.62, "charge": -0.58, "hydrogen_bonds_accepted": 0, "angle_from_the_leaving_atom": 108}, {"atoms": "Si2–F3", "group": "F", "length_ang": 1.626, "bond_order": 0.62, "charge": -0.59, "hydrogen_bonds_accepted": 0, "angle_from_the_leaving_atom": 106}, {"atoms": "Si2–Si4", "group": "SiH₃", "length_ang": 2.348, "bond_order": 0.95, "charge": 0.35, "angle_from_the_leaving_atom": 121}, {"atoms": "Si2–F6", "group": "F", "length_ang": 3.277, "bond_order": 0, "charge": -0.69, "hydrogen_bonds_accepted": 3, "angle_from_the_leaving_atom": 66}]}, {"point": "intermediate 2", "what": "an adduct", "molecules": "Si₂H₄F₃⁻ + NH₄⁺ + 3 H₂O", "free_energy_at_25_C_kJ_per_mol": {"ωB97M-V": -9.7, "PBE0-D3(BJ)": -6.3, "r²SCAN-D4": -8.8, "LC-ωPBE-D3(BJ)": -3.7, "CCSD(T)": -0.6, "ωB97M-V in C-PCM": -14.3}, "energy_without_thermal_terms_by_ωB97M-V_kJ_per_mol": -81.4, "centre": "Si2", "centre's_charge": 1.35, "centre's_neighbours": [{"atoms": "Si2–H5", "group": "H, which leaves", "length_ang": 1.48, "bond_order": 0.87, "charge": -0.21}, {"atoms": "Si2–F1", "group": "F", "length_ang": 1.771, "bond_order": 0.43, "charge": -0.64, "hydrogen_bonds_accepted": 1, "angle_from_the_leaving_atom": 90}, {"atoms": "Si2–F3", "group": "F", "length_ang": 1.76, "bond_order": 0.44, "charge": -0.64, "hydrogen_bonds_accepted": 1, "angle_from_the_leaving_atom": 90}, {"atoms": "Si2–Si4", "group": "SiH₃", "length_ang": 2.354, "bond_order": 0.92, "charge": 0.28, "angle_from_the_leaving_atom": 126}, {"atoms": "Si2–F6", "group": "F", "length_ang": 1.657, "bond_order": 0.58, "charge": -0.6, "hydrogen_bonds_accepted": 0, "angle_from_the_leaving_atom": 115}]}, {"point": "saddle 3", "what": "Between the two ends of its descents, Si2–N7 forms, Si2–H5 breaks and H14 moves from N7 to H5.", "unstable_mode_per_cm": "470i", "that_mode_mostly_changes": ["N7–H14", "Si2–H5", "H5–H14"], "free_energy_at_25_C_kJ_per_mol": {"ωB97M-V": 81.2, "PBE0-D3(BJ)": 75.8, "r²SCAN-D4": 62.5, "LC-ωPBE-D3(BJ)": 92.7, "CCSD(T)": 88.1, "ωB97M-V in C-PCM": 73.7}, "energy_without_thermal_terms_by_ωB97M-V_kJ_per_mol": 22.9, "centre": "Si2", "centre's_charge": 1.57, "centre's_neighbours": [{"atoms": "Si2–H5", "group": "H₂, which leaves", "length_ang": 1.992, "bond_order": 0.2, "charge": -0.24}, {"atoms": "Si2–F1", "group": "F", "length_ang": 1.62, "bond_order": 0.62, "charge": -0.58, "hydrogen_bonds_accepted": 0, "angle_from_the_leaving_atom": 84}, {"atoms": "Si2–F3", "group": "F", "length_ang": 1.615, "bond_order": 0.63, "charge": -0.58, "hydrogen_bonds_accepted": 0, "angle_from_the_leaving_atom": 84}, {"atoms": "Si2–Si4", "group": "SiH₃", "length_ang": 2.328, "bond_order": 0.93, "charge": 0.37, "angle_from_the_leaving_atom": 75}, {"atoms": "Si2–F6", "group": "F", "length_ang": 1.655, "bond_order": 0.57, "charge": -0.59, "hydrogen_bonds_accepted": 1, "angle_from_the_leaving_atom": 179}, {"atoms": "Si2–N7", "group": "NH₃", "length_ang": 3.734, "bond_order": 0, "charge": -0.76, "hydrogen_bonds_accepted": 1, "angle_from_the_leaving_atom": 35}], "other_changing_bonds": [{"atoms": "H5–H14", "length_ang": 0.929, "bond_order": 0.56}, {"atoms": "N7–H14", "length_ang": 1.472, "bond_order": 0.3}]}, "the products' complex"], "barrier_at_25_C_kJ_per_mol": {"ωB97M-V": 90.9, "PBE0-D3(BJ)": 82.1, "r²SCAN-D4": 71.3, "LC-ωPBE-D3(BJ)": 96.4, "CCSD(T)": 88.7, "ωB97M-V in C-PCM": 88.0}}, "net_reaction": {"about": "That bond's reaction with the neutral reagent, between separate molecules in the continuum with no explicit water, each at 1 mol/L but for water, which is pure. Against eight measured equilibria, ωB97M-V's net reactions are 28 kJ/mol (109%) too favourable for the four in which HF replaces a borate's OH, and 6 (47%) off on average for the rest. Against the NBS tables (Wagman et al., J. Phys. Chem. Ref. Data 11, Suppl. 2, 1982), ωB97M-V in SMD hydrates a lone HF 14 kJ/mol (43%) too weakly, and a water 4 kJ/mol (16%) too strongly, which by itself makes the side with HF too high.", "smiles": "F + F[SiH](F)[SiH3] >> F[Si](F)(F)[SiH3] + [H][H]", "free_energy_at_25_C_kJ_per_mol": {"ωB97M-V": -122.0, "PBE0-D3(BJ)": -112.6, "r²SCAN-D4": -129.6, "LC-ωPBE-D3(BJ)": -115.4, "CCSD(T)": -121.9, "ωB97M-V in C-PCM": -126.8}, "energy_without_thermal_terms_by_ωB97M-V_kJ_per_mol": -117.6}, "other_saddles_or_held_points": {"about": "These are the structures' own B3LYP-D4 energies, with no thermal terms, above the reactants' complex. None is on the paths above.", "list": [{"between": ["intermediate 1", "an adduct"], "is_a_saddle": true, "energy_kJ_per_mol": 31.7, "changing_bonds_ang": ["Si–F 2.48"]}, {"between": ["intermediate 2", "an adduct"], "is_a_saddle": true, "energy_kJ_per_mol": 60.0, "changing_bonds_ang": ["O–H 1.05", "O–H 2.15", "O–H 1.48"]}, {"between": ["the products' complex", "an adduct"], "is_a_saddle": true, "energy_kJ_per_mol": 66.6, "changing_bonds_ang": ["Si–H 1.64", "H–H 1.10", "O–H 1.13"]}]}, "starts_in_the_search": 8022, "series": ["Si–H, with F or SiH₃ on the centre, in which what changes is the number of SiH₃ groups on the centre", "Si(SiH₃)–H, with H or F on the centre, in which what changes is the number of F groups on the centre", "Si(SiH₃)F₂–H with each etchant"], "structures_ang": {"the separate cluster": ["F 0.744 1.172 1.769", "Si -0.167 1.025 0.436", "F 0.447 2.118 -0.592", "Si 0.087 -1.126 -0.465", "H -1.520 1.492 0.795", "H -0.664 -1.192 -1.743", "H 1.530 -1.375 -0.700", "H -0.457 -2.113 0.500"], "the reactants' complex": ["F 2.632 2.808 -0.082", "Si 1.960 1.457 0.564", "F 2.759 1.433 1.994", "Si -0.297 1.890 0.940", "H 2.505 0.350 -0.230", "F -0.180 -2.238 -0.118", "N -2.612 -1.679 0.508", "O 0.358 -1.098 -2.381", "O 0.963 -0.782 1.713", "O 0.672 1.578 -1.939", "H -0.661 3.226 0.398", "H -0.576 1.902 2.401", "H -1.150 0.862 0.301", "H -2.984 -0.975 -0.138", "H -2.633 -1.293 1.459", "H -3.211 -2.511 0.475", "H -1.597 -1.931 0.237", "H 0.136 -1.554 -1.520", "H -0.380 -1.301 -2.975", "H 1.759 -1.245 2.013", "H 0.567 -1.373 1.015", "H 1.415 1.860 -2.493", "H 0.557 0.615 -2.141"], "saddle 1": ["F -0.283 1.893 2.015", "Si 0.601 1.294 0.705", "F -0.706 1.344 -0.310", "Si 2.014 -0.063 1.990", "H 1.303 2.540 0.298", "F -0.431 -0.863 0.998", "N -1.623 -1.281 -1.272", "O 1.519 0.372 -0.981", "O -0.044 0.272 -3.182", "O -2.168 -0.258 2.859", "H 3.252 0.689 2.374", "H 1.384 -0.495 3.265", "H 2.490 -1.274 1.265", "H -1.113 -0.770 -2.016", "H -1.652 -2.279 -1.501", "H -1.135 -1.126 -0.331", "H -2.583 -0.927 -1.223", "H 0.975 0.398 -1.815", "H 1.731 -0.567 -0.847", "H -0.428 1.111 -3.488", "H 0.341 -0.136 -3.974", "H -1.526 -0.541 2.156", "H -1.917 0.667 3.012"], "intermediate 1": ["F 0.005 1.471 -2.235", "Si 0.517 0.980 -0.665", "F -0.656 1.933 0.174", "Si -0.852 -0.967 -0.705", "H 1.563 2.036 -0.643", "F 1.247 0.317 0.830", "N -0.102 -0.204 3.155", "O -2.191 1.507 2.379", "O 2.051 -0.140 -1.692", "O 1.126 -1.363 -3.913", "H -0.096 -2.246 -0.882", "H -1.904 -0.987 -1.769", "H -1.597 -1.145 0.582", "H -0.939 0.414 3.026", "H 0.405 0.059 4.007", "H 0.510 -0.078 2.320", "H -0.397 -1.183 3.226", "H -2.273 2.340 2.867", "H -1.707 1.738 1.557", "H 2.448 -0.817 -1.120", "H 1.725 -0.621 -2.501", "H 0.406 -0.826 -4.282", "H 0.713 -2.218 -3.714"], "saddle 2": ["F -0.497 -1.219 -1.850", "Si -0.652 0.206 -0.898", "F -0.822 -0.716 0.554", "Si -3.035 0.279 -1.169", "H -0.808 1.594 -0.033", "F -0.356 1.217 -2.273", "N 1.820 -2.401 -0.347", "O 2.037 0.789 1.854", "O 1.111 0.207 -0.556", "O -0.077 2.184 1.983", "H -3.729 -1.054 -1.187", "H -3.713 1.022 -0.052", "H -3.538 0.961 -2.410", "H 1.594 -1.367 -0.461", "H 2.723 -2.525 0.125", "H 2.027 -0.011 2.403", "H 1.856 -2.853 -1.267", "H 1.759 0.494 0.936", "H 0.794 1.629 2.083", "H 1.085 -2.848 0.213", "H 1.604 0.689 -1.237", "H -0.714 1.851 2.641", "H -0.470 1.872 0.949"], "the products' complex": ["F 1.986 -0.346 2.787", "Si 1.159 0.401 1.573", "F 1.681 1.934 2.154", "Si 2.161 0.713 -0.528", "H -0.502 2.949 -0.413", "F 0.612 -1.176 1.035", "N -2.437 -0.533 0.450", "O -0.448 0.761 1.916", "O -1.421 -0.859 -2.157", "O 0.379 -2.695 -1.203", "H 2.942 1.974 -0.648", "H 3.080 -0.416 -0.849", "H 1.121 0.732 -1.594", "H -2.577 -1.471 0.840", "H -0.127 3.585 -0.232", "H -1.729 -0.020 1.028", "H -2.094 -0.617 -0.539", "H -3.331 -0.031 0.466", "H -0.596 1.658 2.252", "H -0.732 -1.531 -1.927", "H -0.918 -0.063 -2.389", "H 1.238 -2.743 -1.650", "H 0.553 -2.205 -0.371"], "held point 1": ["F -0.645 -1.313 1.060", "Si 0.959 -1.539 0.977", "F 1.218 -2.780 1.995", "Si 1.553 -2.261 -1.177", "H 1.606 -0.372 1.599", "F 0.445 1.267 -0.636", "N -1.896 0.286 -1.239", "O -0.457 2.133 1.636", "O 3.005 0.913 -0.920", "O -2.950 1.040 1.303", "H 0.923 -3.593 -1.372", "H 1.058 -1.322 -2.208", "H 3.027 -2.400 -1.253", "H -2.330 0.728 -2.055", "H -2.450 0.506 -0.382", "H -1.873 -0.728 -1.383", "H -0.910 0.662 -1.088", "H -0.048 1.809 0.783", "H 0.052 1.705 2.341", "H 3.376 0.971 -0.028", "H 2.028 1.061 -0.801", "H -3.608 1.750 1.332", "H -2.086 1.478 1.516"], "intermediate 2": ["F -0.134 2.082 1.711", "Si -1.403 1.345 0.719", "F -2.673 0.580 -0.230", "Si -0.106 1.821 -1.187", "H -2.404 2.238 1.345", "F -1.156 -0.091 1.508", "N 1.263 -1.653 1.245", "O 0.604 -1.942 -1.461", "O -2.113 -1.676 -1.633", "O 2.287 0.877 1.973", "H -0.636 1.249 -2.454", "H -0.023 3.299 -1.369", "H 1.290 1.332 -1.018", "H 0.375 -1.697 1.757", "H 1.059 -1.726 0.217", "H 1.722 -0.738 1.466", "H 1.867 -2.428 1.537", "H -0.373 -1.817 -1.570", "H 1.014 -1.308 -2.068", "H -2.372 -0.854 -1.160", "H -2.429 -1.552 -2.541", "H 2.887 1.271 1.321", "H 1.453 1.389 1.891"], "saddle 3": ["F 0.274 1.226 0.649", "Si -1.145 0.873 -0.047", "F -1.146 -0.667 -0.536", "Si -2.363 2.511 -1.166", "H -0.146 1.185 -1.741", "F -1.997 0.634 1.352", "N 1.874 -0.081 -2.026", "O 1.593 -2.587 -0.332", "O -1.085 -1.477 3.070", "O 1.467 -1.183 2.033", "H -3.566 2.958 -0.419", "H -1.442 3.655 -1.377", "H -2.759 1.933 -2.473", "H 0.634 0.689 -1.841", "H 2.014 -0.301 -3.015", "H 2.680 0.462 -1.706", "H 1.839 -0.962 -1.493", "H 1.560 -2.127 0.543", "H 2.375 -3.156 -0.285", "H -1.551 -0.749 2.622", "H -1.148 -1.267 4.015", "H 0.577 -1.307 2.441", "H 1.463 -0.260 1.732"]}, "run_times": ["search by a learned potential (OrbMol-v2) plus a model of solvation, 2 runs (15 to 23 atoms): 397 to 1,493 s each on 16 vCPUs (AMD EPYC, Intel Xeon).", "convergence of saddles, with the descents to their ends, by B3LYP-D4 in C-PCM water, in PySCF, 6 runs (23 atoms): 614 to 948 s each on 8 vCPUs (AMD EPYC, Intel Xeon).", "relaxation of the lowest candidates by B3LYP-D4 in C-PCM water, in PySCF, 4 runs (23 atoms): 299 to 770 s each on 8 vCPUs (AMD EPYC, Intel Xeon).", "vibrations by B3LYP-D4 in C-PCM water, in PySCF, 8 runs (23 atoms): 482 to 842 s each on 16 vCPUs (AMD EPYC, Intel Xeon).", "def2-TZVPD single points in PySCF, in four functionals in SMD water, and in ωB97M-V also in C-PCM and a vacuum, 16 runs (2 to 23 atoms): 5 to 691 s each on 4 vCPUs (AMD EPYC).", "search by a learned potential (OrbMol-v2) plus a model of solvation, 4 runs (2 to 8 atoms): 11 to 22 s each on 4 vCPUs (AMD EPYC).", "relaxation of the lowest candidates by B3LYP-D4 in C-PCM water, in PySCF, 5 runs (2 to 15 atoms): 12 to 152 s each on 4 vCPUs (AMD EPYC).", "vibrations by B3LYP-D4 in C-PCM water, in PySCF, 5 runs (2 to 15 atoms): 4 to 250 s each on 4 vCPUs (AMD EPYC, Intel Xeon)."]}